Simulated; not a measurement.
{"formula": "Bi", "space_group": "R-3m", "property": "the elastic constants, and the bulk, shear and Young's moduli, in a hybrid", "method": {"name": "small strains in a hybrid, starting from the crystal as relaxed in HSEsol", "program": "dft", "run_in": "HSEsol", "as_run": ["The DFT code strained the relaxed crystal in HSEsol. Its stresses are corrected for a coarse k-mesh by runs of r²SCAN. r²SCAN has next to no gap there, so that correction is rough."], "by_quantity": ["bulk modulus: HSEsol, Hill's mean"], "in_general": "The crystal is strained slightly along each independent direction, in the hybrid that relaxed it and its own magnetic order. Each cell's atoms are relaxed on a coarse k-mesh, and r²SCAN's change of stress on a fine one corrects for that, except in a magnetic or correlated insulator, or where a strain nearly closes r²SCAN's gap. The moduli are Hill's means at 0 K. The DFT code relaxes the crystal and each strained cell's atoms, and gives the stresses. Our own scripts combine them and fit the constants."}, "caution": "Some of these results are doubtful; see the notes after them.", "structure": {"cell": {"a": 4.487, "c": 11.841}, "sites": [["Bi", "6c", 0, 0, 0.2339]], "relaxed_in": "HSEsol", "starting_structure": "a measured one from the Crystallography Open Database"}, "values": {"bulk_modulus_in_GPa": 39, "shear_modulus_in_GPa": 20, "Young's_modulus_in_GPa": 52}, "notes_on_the_results": {"notes": ["The DFT code strained the relaxed crystal in HSEsol. Its stresses are corrected for a coarse k-mesh by runs of r²SCAN. r²SCAN has next to no gap there, so that correction is rough.", "Elastic constants in GPa (atoms relaxed under strains of about 2%, x along a and y in the plane of a and b): C₁₁ = 87.4, C₁₂ = 27.3, C₁₃ = 26.4, C₃₃ = 41.5, C₄₄ = 20.1, C₁₄ = −11.9.", "A polycrystal, by Hill's mean: bulk modulus 39.2 GPa, shear modulus 20.1 GPa, Young's modulus 51.5 GPa, Poisson's ratio 0.28.", "With 1,000 k-points on the coarse mesh in place of 729, the bulk and shear moduli are 39.2 and 20.1 GPa, and single strains' stiffnesses move by up to 1%.", "Held at the hybrid's lattice and not its own, and with its atoms relaxed, r²SCAN gives a bulk modulus of 43.0 GPa and a shear modulus of 20.2 GPa."], "on_the_method": {"caveats": ["With 1,000 k-points on the coarse mesh in place of 729, the bulk and shear moduli are 39.2 and 20.1 GPa, and single strains' stiffnesses move by up to 1%."]}}, "run_times": {"this_calculation": ["r²SCAN relaxation in a fixed cell for the elastic constants, 5 runs (2 atoms, 18×18×18 k-mesh): from 15 s to 81 s (both of those: 4 steps) on 16 vCPUs, summing to 3.6 min.", "HSEsol relaxation in a fixed cell for the elastic constants, 4 runs (2 atoms, 9×9×9 k-mesh): from 2.1 min to 4.9 min (both of those: 3 steps) on 16 vCPUs, summing to 14 min.", "r²SCAN single point for the elastic constants, 8 runs (2 atoms): from 4 s to 6 s (both of those: 10×10×10 k-mesh) on 4 vCPUs, summing to 43 s.", "r²SCAN single point for the elastic constants, 4 runs (2 atoms, 18×18×18 k-mesh): 6 to 19 s each on 16 vCPUs, summing to 48 s.", "HSEsol single point for the elastic constants, 4 runs (2 atoms, 10×10×10 k-mesh): 1.7 to 4.2 min each on 16 vCPUs, summing to 12 min.", "Together these used 8.1 vCPU-hours."]}}